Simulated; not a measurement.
{"formula": "Cs2AgCo3F12", "space_group": "C2/m", "property": "band gap", "method": {"name": "HSE06, without phonons or spin–orbit coupling", "program": "dft", "known_error": "In our tests on 44 magnetic insulators of 3d metals, HSE06 missed the measured gap, mostly an edge of absorption, by 0.7 eV on average, and was usually too wide."}, "notes": ["The least direct gap is taken within one spin.", "Coordinates of k are in the reciprocal axes of the conventional cell.", "The remaining notes are on the crystal's structure and ground state.", "r²SCAN+U can choose the wrong magnetic order, or give one to a crystal that really has none.", "With a U, an order of the d orbitals can distort a crystal far more than it really does."], "caution": "The crystal's structure or ground state is in some doubt; see the notes after the results.", "values": {"band_gap_eV": 2.11, "gap_type": "between opposite spins", "valence_top_at": "zone-boundary point k = (0.5, 0.5, −0.5)", "conduction_bottom_at": "zone-boundary point k = (1, 0, −0.5)", "least_direct_gap_eV": 2.14, "least_direct_gap_at": "zone-boundary point k = (1, 0, 0)", "sizes_of_the_largest_moments_within_atomic_spheres_μB": {"Co": 3.15, "F": 0.16}}, "structure": {"cell": {"a": 12.61, "b": 7.408, "c": 7.51, "beta": 125.08}, "sites": [["Cs", "4i", 0.3952, 0, 0.6333], ["Ag", "2a", 0, 0, 0], ["Co", "2c", 0, 0, 0.5], ["Co", "4e", 0.25, 0.25, 0], ["F", "4i", 0.0879, 0, 0.3697], ["F", "4i", 0.2758, 0, 0.1053], ["F", "8j", 0.1157, 0.1915, 0.694], ["F", "8j", 0.1239, 0.2755, 0.0478]], "relaxed_in": "r²SCAN+U (U = 2.3 eV on Co)", "starting_structure": "a calculated one from the Alexandria database"}, "ground_state": {"method": "r²SCAN+U", "program": "dft", "energy_above_hull_meV_per_atom": 0, "band_gap_eV": 0.89, "magnetic_order": "ferrimagnetic", "kind_of_order_is_decided_in_this_method": false}, "notes_on_the_results": {"notes": ["The valence top is in the majority spin, and the conduction bottom in the other.", "The remaining notes are on the crystal's structure and ground state.", "The crystal's relaxation began in space group R-3m with 18 atoms in the primitive cell, and didn't keep that symmetry.", "The magnetic order is undecided, since the lowest states are too close to rank with confidence.", "The gap depends on the order: in r²SCAN+U and on the same k-points, another state, with opposed spins and no net moment, has a gap that is 0.15 eV wider."]}, "run_times": {"this_property": ["HSE06 single point with band energies (18 atoms, 3×3×3 k-mesh, bands at 8 k-points, spin-polarised): 76 s on 16 vCPUs (Intel Xeon)."]}}